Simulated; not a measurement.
{"formula": "BaSrPdSi3", "space_group": "Fmmm", "property": "plasma frequency and Fermi velocity", "method": {"name": "r²SCAN", "program": "The DFT code and BoltzTraP2 26.3.1", "known_error": "In our tests on 28 metals, its plasma frequencies missed the measured ones by 13% in the median and were mostly too high, most of all in the magnets Fe and FeSn, at 1.7 and 2.6 times the measured."}, "notes": ["BoltzTraP2 interpolated the bands from 840 irreducible k-points. The sums over the Fermi surface are at 300 K, without spin–orbit coupling. The plasma frequency is Drude's, unscreened. All electrons are taken to have one mean free path λ, which isn't calculated. Correlations that make electrons heavier are left out."], "structure": {"cell": {"a": 8.372, "b": 9.574, "c": 14.632}, "sites": [["Ba", "8f", 0.25, 0.25, 0.25], ["Sr", "8h", 0, 0.2469, 0], ["Pd", "8i", 0, 0, 0.1654], ["Si", "8i", 0, 0, 0.3367], ["Si", "16n", 0.2482, 0, 0.4195]], "relaxed_in": "r²SCAN", "starting_structure": "a calculated one from the Open Quantum Materials Database"}, "values": {"plasma_frequency_eV": 2.61, "rms_fermi_velocity_1e5_m_per_s": 3.45, "resistivity_times_mean_free_path_1e-16_ohm_m2": 30.4, "lowest_plasma_frequency_eV": 1.43, "highest_plasma_frequency_eV": 3.2, "resistivity_times_mean_free_path_along_best_axis_1e-16_ohm_m2": 20.5, "resistivity_times_mean_free_path_along_worst_axis_1e-16_ohm_m2": 65.9}, "ground_state": {"method": "r²SCAN", "program": "dft", "energy_above_hull_meV_per_atom": 14, "magnetic_order": "none"}, "notes_on_the_results": {"notes": ["The plasma frequency is 3.20 eV along a, 2.86 along c and 1.43 along b, with a root mean square of 2.61. On their own k-mesh, these sums have 0.53 states per eV and atom at the Fermi level.", "The resistivity times λ is 20.5 × 10⁻¹⁶ Ω m² along a, 28.8 along c and 65.9 along b, with a harmonic mean of 30.4."]}, "run_times": {"this_property": ["r²SCAN single point with band energies, 7 runs (12 atoms, 144 k-points): from 9 s (bands at 58 k-points) to 41 s (bands at 840 k-points) on 16 vCPUs (AMD EPYC), summing to 2.2 min.", "BoltzTraP2, band interpolation and Boltzmann transport, 4 runs (12 atoms, 5 bands): from 3 s (58 irreducible k-points) to 7 s (840 irreducible k-points) on 4 vCPUs (AMD EPYC), summing to 18 s.", "Together these used 37 vCPU-minutes."]}}